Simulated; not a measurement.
{"formula": "La3Ir8In", "space_group": "R3m", "property": "electric field gradients and quadrupole couplings", "method": {"name": "r²SCAN", "program": "dft", "known_error": "These runs use's own PAW data, which differ from the ground state's."}, "notes": ["The gradients are for atoms at rest. Vzz is the tensor's principal value of largest size. A coupling is the size of eQVzz/h, for the isotope's tabulated quadrupole moment Q (Stone, IAEA, INDC(NDS)-0833, 2021). A site's number counts its element's sites in the structure's order.", "Spin–orbit coupling is left out, which can move the gradients at and beside Ir and In. In our tests it moved some heavy elements' by next to nothing, and Bi's in Bi₂Se₃ by over half.", "At La1, La2, La3 and In, a coarser mesh of k-points may change the gradient by up to a quarter, or by 0.04 × 10²¹ V/m² where it is small."], "structure": {"cell": {"a": 5.409, "c": 26.493}, "sites": [["La", "3a", 0, 0, 0], ["La", "3a", 0, 0, 0.127], ["La", "3a", 0, 0, 0.5053], ["Ir", "3a", 0, 0, 0.3142], ["Ir", "3a", 0, 0, 0.8143], ["Ir", "9b", 0.166, 0.834, 0.8993], ["Ir", "9b", 0.1681, 0.8319, 0.3965], ["In", "3a", 0, 0, 0.6287]], "relaxed_in": "r²SCAN", "starting_structure": "a calculated one from the Alexandria database"}, "values": {"sites": {"La1": {"Vzz_1e21_V_per_m2": 7.09, "asymmetry": 0.0, "isotope": "139La", "quadrupole_coupling_size_MHz": 35.3, "highest_NQR_line_MHz": 7.57}, "La2": {"Vzz_1e21_V_per_m2": -0.36, "asymmetry": 0.0, "isotope": "139La", "quadrupole_coupling_size_MHz": 1.77, "highest_NQR_line_MHz": 0.379}, "La3": {"Vzz_1e21_V_per_m2": -5.8, "asymmetry": 0.0, "isotope": "139La", "quadrupole_coupling_size_MHz": 28.9, "highest_NQR_line_MHz": 6.19}, "Ir1": {"Vzz_1e21_V_per_m2": -21.1, "asymmetry": 0.0, "Vzz_axis": "along c", "isotope": "191Ir", "quadrupole_coupling_size_MHz": 415, "highest_NQR_line_MHz": 208}, "Ir2": {"Vzz_1e21_V_per_m2": -24.5, "asymmetry": 0.0, "Vzz_axis": "along c", "isotope": "191Ir", "quadrupole_coupling_size_MHz": 484, "highest_NQR_line_MHz": 242}, "Ir3": {"Vzz_1e21_V_per_m2": -21.6, "asymmetry": 0.09, "Vzz_axis": "at 33° to its shortest bond (to Ir)", "isotope": "191Ir", "quadrupole_coupling_size_MHz": 427, "highest_NQR_line_MHz": 214}, "Ir4": {"Vzz_1e21_V_per_m2": -25.9, "asymmetry": 0.13, "Vzz_axis": "at 35° to its shortest bond (to Ir)", "isotope": "191Ir", "quadrupole_coupling_size_MHz": 511, "highest_NQR_line_MHz": 256}, "In": {"Vzz_1e21_V_per_m2": -1.43, "asymmetry": 0.0, "isotope": "115In", "quadrupole_coupling_size_MHz": 26.7, "highest_NQR_line_MHz": 4.45}}}, "ground_state": {"method": "r²SCAN", "program": "dft", "energy_above_hull_meV_per_atom": 53, "magnetic_order": "none"}, "notes_on_the_results": {"notes": ["By Löwdin's projections in the DFT code, Ir2's d orbitals hold 7.97 electrons, and dxy + dx²−y² − (dxz + dyz)/2 − dz² is +0.29, with z along the axis of Vzz; Ir3's d orbitals hold 7.96 electrons, and dxy + dx²−y² − (dxz + dyz)/2 − dz² is +0.29, with z along the axis of Vzz; Ir4's d orbitals hold 7.97 electrons, and dxy + dx²−y² − (dxz + dyz)/2 − dz² is +0.27, with z along the axis of Vzz. These counts move charge from anions to cations, so they compare only between sites with like neighbours, and to about 0.03 electron. A positive imbalance makes Vzz more positive, but uneven p orbitals, which aren't counted, often outweigh it.", "The gradient at Ir1, Ir2, Ir3 and Ir4 is less sure than the known error says."]}, "run_times": {"this_property": ["r²SCAN single point with electric field gradients (12 atoms, 864 k-points): 84 s on 4 vCPUs (Intel Xeon).", "r²SCAN single point with electric field gradients on a coarser k-mesh as a check (12 atoms, 500 k-points): 42 s on 4 vCPUs (Intel Xeon).", "r²SCAN single point (12 atoms, 500 k-points): 87 s on 4 vCPUs (Intel Xeon).", "Together these used 14 vCPU-minutes."]}}